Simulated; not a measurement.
{"film": "Cu", "face": "Cu(111)", "precursor": "Cu(P(CH3)3)Cp", "co_reactants": ["HCHO"], "abbreviations": {"CpH": "cyclopentadiene, C5H6", "Cp": "cyclopentadienyl, C5H5"}, "about": "A calculated cycle of thermal atomic layer deposition (ALD), in growth on one face of the film itself, so it says nothing of nucleation on another material. Its values are calculated, and use a measurement only where they say so. The precursor and the process may never have been tried, and volatility wasn't calculated. * marks an adsorbed species, (g) a gas and (s) a solid. Formulas show which atoms are joined, and no multiple bonds.", "caveat": "In rev-vdW-DF2's tests of this slab with Cl, CO and an adatom, a finer k-mesh than the energies' moved an energy of adsorption by up to 0.02 eV (1.4%), a wider cell (where the site was the same) by 0.03 eV (2.2%), and more held layers by 0.04 eV (3.0%), where the percentages are of those energies' mean size.", "series": ["Thermal ALD on Cu(111) with HCHO, in which the metal's precursor changes", "Thermal ALD on Cu(111) from Cu(P(CH3)3)Cp, in which the co-reactant changes", "Thermal ALD from Cu(P(CH3)3)Cp and HCHO, in which the film or its face changes"], "conditions": "Cu(P(CH3)3)Cp at 10 Pa for 2 s, then HCHO at 100 Pa for 10 s, each followed by 5 s in vacuum.", "method": {"slab": "The slab was cut from the crystal at rev-vdW-DF2's lattice (a = 3.608 Å), and is 6.2 Å thick, with its lowest 50% of atoms held.", "dft": "Plane-wave PAW DFT in our DFT code. Each adsorbed fragment and each step was calculated alone on a slab about 11 to 14 Å wide. Learned potentials proposed poses and paths, and rev-vdW-DF2 gave the structures and the adsorbates' harmonic vibrations. r²SCAN+rVV10, optB88-vdW and RPBE are single points on those. optB88-vdW is close kin to rev-vdW-DF2, so their agreement shows little. RPBE has no dispersion, and can leave a molecule unbound on those structures, which acts as a false barrier to its landing, so its kinetics means little for bulky precursors.", "network": "The steps were listed by rule: the loss of each ligand, the scissions of small fragments, chosen transfers of H and of ligands, and the ways to volatile products. A step outside that list may be faster. A metal complex or silane that any of our cycles doses is taken only in the pose in which it lands, even where a step makes it on the face. Some have a form that is lower by 0.2 to about 2 eV, so such a step can be far too slow. A larger ligand breaks down only by the one or two routes that a rough search with the learned potential PET-MAD found easiest, and takes H in one order. That choice matters: for one Ru precursor, adding other cycles' carbon fragments cut the growth 7 to 600 times, and the precursor's own deposition thousands of times.", "rates": "Harmonic transition-state theory, on the adsorbates' own modes less a saddle's lowest, with those under 50 cm⁻¹ raised to that, and ideal gases with their full entropy. There's no tunnelling, and equivalent paths count once. Diffusion and a molecule's landing in its adsorbed state are assumed to have no barrier. An atom joins or leaves a solid, with no barrier, as a bare adatom. On a flat face a lone one usually lies well above the solid, so the last ligand may leave more easily at a real step or island. A metal atom can also do so with one of the face's O, as at a kink, and in a further run with one halogen. Either can give etching, which may or may not be real. Where DFT's layers of a compound film's own elements, or of Al or Zn, gather into islands, atoms also pass straight between those and the solids, which can speed etching as well as growth, though a step's values are a lone adatom's. Other atoms first have to leave theirs.", "simulation": "Our own mean-field rate equations, with 15 sites a nm² and nothing fitted to measurements, ran from the clean face for up to 100 cycles. Residues can go on building up for thousands, so even a growth that isn't marked as still changing may later fall, or stop. By-products never return, one with a metal, Si or B but no C or H leaves no faster than its vapour pressure in that functional allows (where it isn't also a reactant, and the calculated solids and 100 Pa of O2 can make it up; RPBE's is often many powers of ten above the others', and can give false etching), and the face keeps its structure. In a cycle, residues stay on top and block the face, and a solid that their chemical potentials favour is only noted. The precursor was also run by itself, on the steps that all its cycles on this face share, and once more with its metal's carbides, nitrides, oxides and phosphides free to grow and one atomic layer of the film within reach. Any carbon of its own can also become graphite, with no barrier, in a third such run, and in no other. In those three its own O, and its N except on a nitride, are crowded as its other fragments are. No other solid has a surface of its own, so the model can miss the growth of an oxide that ends a real window. The cycles ended sooner only where they repeated exactly, or were very slow to integrate. Any others are marked as still changing if their deposit varied by over 5% plus 0.005 atoms a nm² in the last 30, unless they swing. A swing's mean can depend on the time steps. Bare foreign adatoms that are under 1e-20 a site name no solid, unless the face also holds islands of them, or bare carbon chains.", "crowding": "A fragment's binding weakens as in DFT's layers of it, or of one with the same two or more atoms other than H, and steeply beyond the densest, which a small cell can make too sharp for a large ligand. Any other, and NH3, is raised by the layer's spreading pressure times its van der Waals footprint, and if it's volatile by at most its binding. Any attraction in DFT's layers is left out, unless single atoms gather into islands. A gas with a calculated vapour pressure counts as volatile above 1e-4 Pa, a sharp switch that can itself start or stop the growth. Only this cycle's own layers lend their curves, so another cycle on this face may crowd the same fragment differently. A molecule that may lie on top of the layer takes almost no room, so one that evaporates slowly can pile up past a layer. A metal complex's saddle is raised as its reactants are, and any other by the mean of its two sides. There are no hydrogen bonds between unlike species, so NH3 and H2O are hindered too much. In 5678 of our rev-vdW-DF2 calculations of a fragment or a saddle in a layer of another, made after this rule was chosen, the mean rise was 0.52 eV, and 0.80 eV by this rule, whose mean error was 0.50 eV (77% of the rises' mean size). 40% of those layers were of O, CO, Cl or F, and 75% on pure metals. A full layer can jam, since a step's products need their whole size in it, which can give a false lack of growth. Growth can be very sensitive to those sizes: making one residue 7% smaller cut one cycle's a hundredfold, and giving fragments that differ only in H their own sizes, in place of one, moved some onsets by over 200 K, in several functionals alike. The model also assumes that H crowds only H, that bare metal atoms crowd only each other, that a co-reactant's own O, N, halogen, Si, B, Al or Zn species crowd only each other (but for O beside a halide or oxide precursor), and that all the rest crowd each other. In DFT's layers those groups do crowd each other. The assumption stands in for a real layer's defects and for reactions on top of it, so the groups' amounts can add up to more than a real face holds. One further run has a single group. Where a layer was calculated in two cells, and its lone fragment binds more strongly in the wider one than in the narrower, that gain is left out, as is any smaller repulsion."}, "checks_against_measurements": ["This model missed our pass mark against published processes (70% of each outcome right, and temperatures within 50 K, better than guessing their median and 75% in order). So did an earlier version, whose cases guided its changes. It ran at its own doses, on flat faces, and is fitted to no case, but wasn't built blind to any. Growth counted, self-limited or not, at any temperature that the paper tried, unless one foreign solid stayed favoured. The figures are rev-vdW-DF2's. Its new cases are too few for a pass. Of 6 processes that grew the metal, it grew it in 3, but all of those are just old cases with one more dose. In 6 that grew an oxide or a nitride, it grew no metal, but nothing else either. For 7 precursors, its temperatures of decomposition were a mean 219 K from the published ones (42% of the absolute temperature; +162 K with its sign), or 120 K (23%; +40 K) if their carbon can become graphite, against 85 K for guessing their median. Many of the published ones are only upper bounds, and one is disputed. On the old cases, which are no test of the changes, it grew the metal in 19 of the 24 that did (RPBE in 4, and rev-vdW-DF2 in 2 if every adsorbate crowds every other), and wrongly in 3 of the 11 that didn't. It was off by 78 K (16%; +58 K) in 18 lowest reported temperatures of growth, against 47 K for guessing, and by 267 K (50%; +255 K) in 8 of decomposition, or 126 K (24%; +37 K) with graphite, against 86 K. Temperatures outside 50 to 650 °C count as those ends, and without graphite 9 of the 15 precursors didn't decompose below 650 °C. Most of the processes that grew the metal burn the ligands of Ru, Rh or Ir, and none confirms the model's growth from a chloride, or of a silicide or an aluminide.", "The model also missed our pass mark on published processes for Co, Cu, Ni, Pt, W and four nitrides, with no silicide or aluminide among them. They were listed beforehand, but the model was then changed after runs on closely related cycles, and a few weren't calculated. In rev-vdW-DF2 it grew the metal in 13 of 15 that did (7 if every adsorbate crowds every other, and 4 in RPBE), though two of those were only a Cu precursor's own decomposition. The count stayed at 13 until more of nitrogen's steps were added, which made it 14, but that came after these results had been seen, so the gain is no test. It grew the metal in just 2 of 12 more that had been set aside as poorer tests. It grew a conducting nitride in 2 of 10 that did, and only from 450 °C. Of 28 that gave an oxide, another nitride or nothing, it wrongly grew the conductor in 11 (4 with that crowding), and nothing in 14. With O₂ or O₃ as the only co-reactant, all 12 processes of Co, Cu, Ni and W really gave oxides, but it gave the metal in 7. It was off by a mean 122 K (23% of the absolute temperature; +89 K with its sign) in 11 lowest reported temperatures of growth, most of all on the nitrides, against 79 K for guessing their median. In 11 temperatures of decomposition, many only bounds and none on Cu or Ni, it was off by 264 K (51%; +264 K), or 135 K (26%; +84 K) with graphite, against 66 K. Those figures count as 650 °C the 2 that didn't grow below that, and the 7 that didn't decompose (1 with graphite).", "Against the tabulated enthalpies of 26 whole reactions of 12 precursors (halides, carbonyls and RuO₄), for each molecule of precursor, the mean absolute error was 1.57 eV (47% of the mean size) in rev-vdW-DF2, 1.59 (47%) in r²SCAN+rVV10, 1.94 (57%) in optB88-vdW and 1.76 (52%) in RPBE. Every one was too far uphill in every method, so the methods' spread doesn't show this error. VASP repeated three of them in all but RPBE, and was a further 0.05 to 0.36 eV uphill (2% to 13% of the error). In rev-vdW-DF2, 93 differences between them of over 0.3 eV (5.1 on average) were 15% off, and 95% had the right sign. So rev-vdW-DF2 missed our pass mark (0.5 eV and 15%). For 3 that burn two precursors' ligands, the mean absolute error was 5.53 eV (8.9% of the mean size) in rev-vdW-DF2, 4.46 (7.1%) in r²SCAN+rVV10, 5.67 (9.1%) in optB88-vdW and 4.88 (7.8%) in RPBE. So rev-vdW-DF2 missed our pass mark (the same).", "Against 15 barriers of small molecules on Ru, Rh, Ir and NiAl, derived from measurements (three are those of functionals that match molecular beams, one of them RPBE), the mean absolute error was 0.41 eV (46% of the mean size) in rev-vdW-DF2, 0.50 (55%) in r²SCAN+rVV10, 0.35 (39%) in optB88-vdW and 0.16 (18%) in RPBE. On average rev-vdW-DF2 put the 7 from the gas 0.56 eV (77%) too low, the 5 splittings on the surface 0.29 eV (31%) too low and the 3 recombinations 0.28 eV (22%) too high. In rev-vdW-DF2, 29 differences between them of over 0.2 eV (0.87 on average) were 58% off, and 86% had the right sign. So rev-vdW-DF2 missed our pass mark (0.2 eV and 25%, with differences under 50% off and 85% right in sign). RPBE met it. Trends between faces are barely tested. No measured case had a halogen, a precursor or a large ligand, or was on Mo or a silicide.", "Against 9 binding energies of H, O and small molecules on Ru, Rh and Ir, derived from measurements, the mean absolute error was 0.33 eV (29% of the mean size) in rev-vdW-DF2, 0.49 (43%) in r²SCAN+rVV10, 0.33 (29%) in optB88-vdW and 0.29 (25%) in RPBE. In rev-vdW-DF2, all of them were too strong. RPBE's error is mostly that of NH₃ and two alkanes, which it binds too weakly or not at all. In rev-vdW-DF2, 7 differences between them of over 0.2 eV (0.61 on average) were 25% off, and 100% had the right sign. So rev-vdW-DF2 missed our pass mark (0.2 eV and 25%, with differences under 50% off and 85% right in sign). Trends between faces are barely tested. No measured case had a halogen, a precursor or a large ligand, or was on Mo or a compound."], "this_network": {"fragments": 70, "steps": {"with a saddle": 98, "with no saddle on their lowest proposed path": 1, "with an estimated top": 3}, "layers": 14}, "how_steps_are_given": "Each functional's list is the reaction energy and the barrier (electronic, in eV), and log10 of the rate constant per second at 200, 300 and 400 °C. All are for the bare face, and count from reactants that lie apart, so crowding changes them. A rate is the constant times each reactant's coverage, and a landing's is for one site at its dose's pressure. The bonds and the prefactor are rev-vdW-DF2's, and the prefactor goes with the electronic barrier at 300 °C. The lists of fastest steps rank only scissions, chosen transfers and desorption, and not additions or most other reverse steps, which may be faster.", "cycle": {"simulation": "rev-vdW-DF2's at 425 °C", "outcome": "self-limited growth", "its last cycle's balance for each Cu atom, to two figures, without traces but with side reactions, which an endless supply of gas can make huge": "Cu(P(CH3)3)Cp(g) + 2.2 HCHO(g) → Cu(s) + 0.96 CpH(g) + P(CH3)3(g) + 0.1 C2H2(g) + 2.2 CO(g) + 1.7 H2(g)", "route": "One closed route along that cycle's net flows, for one unit of Cu. Others run beside it, so its net reaction needn't be the balance.", "net": {"reaction": "Cu(P(CH3)3)Cp(g) + 1/2 HCHO(g) → Cu(s) + CpH(g) + P(CH3)3(g) + 1/2 CO(g)", "agreement": "The functionals agree on the sign at 300 °C, where they differ by up to 0.11 eV, or 11% of its mean size.", "by_other_methods": {"about": "Enthalpy at 298 K, partly from measurement. The gases and the solid's free atoms are in each method, in Gaussians, with rev-vdW-DF2's vibrations. The atoms condense by their elements' measured enthalpies of sublimation (CRC Handbook, 2000), and a compound forms from its elements in rev-vdW-DF2. It has no spin–orbit coupling, whose lowering of a heavy atom would put deposition further downhill. No rate or simulation uses it. Against the tabulated enthalpies of 12 reductions of gaseous halides and oxides by H₂, the mean absolute error was 0.46 eV (20% of the mean size) in ωB97M-V, 0.55 (23%) in ωB97M(2) and 0.35 (15%) in CCSD(T). So ωB97M-V missed our pass mark (0.5 eV and 15%). On the 26 reactions by which the slabs' methods were checked, the mean absolute error was 0.72 eV (21% of the mean size) in ωB97M-V, 0.85 (25%) in ωB97M(2) and 0.32 (9.4%) in CCSD(T). On the 3 that burn ligands, the mean absolute error was 1.68 eV (2.7% of the mean size) in ωB97M-V, 1.68 (2.7%) in ωB97M(2) and 0.32 (2.1%) in CCSD(T) (on the 1 that gave a value). No scored case had Rh or Ir.", "enthalpy_at_25_°C_eV": {"CCSD(T)": 0.25, "ωB97M-V": -0.23, "ωB97M(2)": 0.28}}}, "doses": [{"dose": "Cu(P(CH3)3)Cp", "sum": "Cu(P(CH3)3)Cp(g) → Cu(s) + P(CH3)3(g) + (Cp)*", "steps": [{"step": "Cu(P(CH3)3)Cp(g) → Cu(P(CH3)3)(Cp)*", "rev-vdW-DF2": [-1.71, 0.0, 3.8, 3.7, 3.7], "r²SCAN+rVV10": [-2.17, 0.0, 3.8, 3.7, 3.7], "optB88-vdW": [-1.86, 0.0, 3.8, 3.7, 3.7], "RPBE": [0.12, 0.12, -2.1, -1.7, -1.4]}, {"step": "Cu(P(CH3)3)(Cp)* → Cu(P(CH3)3)* + (Cp)*", "note": "Its lowest proposed path had no saddle. Any further barrier is the height of a pose on that path over the lowest one.", "rev-vdW-DF2": [-0.26, 0.03, 11.6, 11.7, 11.7], "r²SCAN+rVV10": [-0.29, 0.0, 12.2, 12.2, 12.1], "optB88-vdW": [-0.21, 0.09, 11.0, 11.2, 11.3], "RPBE": [-0.36, 0.08, 11.2, 11.3, 11.4], "log10_prefactor": 12.0}, {"step": "Cu(P(CH3)3)* → Cu* + P(CH3)3*", "rev-vdW-DF2": [0.17, 0.7, 5.1, 6.4, 7.3], "r²SCAN+rVV10": [0.14, 0.63, 5.8, 6.9, 7.7], "optB88-vdW": [0.17, 0.71, 5.0, 6.3, 7.2], "RPBE": [0.54, 1.05, 1.4, 3.3, 4.6], "bonds_at_the_saddle": "Cu–P 2.43 Å", "log10_prefactor": 12.5}, {"step": "P(CH3)3* → P(CH3)3(g)", "rev-vdW-DF2": [1.46, 1.46, 1.7, 4.2, 6.0], "r²SCAN+rVV10": [1.77, 1.77, -1.5, 1.5, 3.7], "optB88-vdW": [1.51, 1.51, 1.2, 3.8, 5.6], "RPBE": [0.48, 0.48, 12.2, 12.8, 13.1], "log10_prefactor": 17.1}, {"step": "Cu* → Cu(s)"}]}, {"dose": "HCHO", "sum": "(Cp)* + 1/2 HCHO(g) → CpH(g) + 1/2 CO(g)", "steps": [{"step": "HCHO(g) → HCHO*", "times": "1/2", "rev-vdW-DF2": [-0.29, 0.0, 4.1, 3.8, 3.6], "r²SCAN+rVV10": [-0.6, 0.0, 5.2, 5.1, 5.1], "optB88-vdW": [-0.3, 0.0, 4.1, 3.8, 3.6], "RPBE": [0.42, 0.42, -3.5, -2.5, -1.7]}, {"step": "HCHO* → HCO* + H*", "times": "1/2", "rev-vdW-DF2": [0.26, 0.75, 6.8, 7.9, 8.7], "r²SCAN+rVV10": [0.2, 0.76, 6.7, 7.8, 8.7], "optB88-vdW": [0.29, 0.81, 6.1, 7.4, 8.3], "RPBE": [0.2, 0.72, 7.1, 8.2, 9.0], "bonds_at_the_saddle": "C–H 1.57 Å", "log10_prefactor": 14.5}, {"step": "HCO* → CO* + H*", "times": "1/2", "rev-vdW-DF2": [-0.88, 0.21, 12.5, 12.7, 12.9], "r²SCAN+rVV10": [-0.99, 0.19, 12.8, 12.9, 13.1], "optB88-vdW": [-0.81, 0.29, 11.6, 12.0, 12.3], "RPBE": [-0.91, 0.2, 12.7, 12.9, 13.0], "bonds_at_the_saddle": "C–H 1.45 Å", "log10_prefactor": 14.6}, {"step": "(Cp)* + H* → CpH*", "rev-vdW-DF2": [0.39, 1.02, 2.5, 4.4, 5.7], "r²SCAN+rVV10": [0.57, 1.14, 1.2, 3.3, 4.8], "optB88-vdW": [0.33, 1.05, 2.2, 4.1, 5.5], "RPBE": [0.25, 1.02, 2.5, 4.4, 5.7], "bonds_at_the_saddle": "C–H 1.50 Å", "log10_prefactor": 13.3}, {"step": "CpH* → CpH(g)", "rev-vdW-DF2": [0.61, 0.61, 10.7, 11.7, 12.4], "r²SCAN+rVV10": [0.98, 0.98, 6.8, 8.4, 9.6], "optB88-vdW": [0.6, 0.6, 10.9, 11.8, 12.5], "RPBE": [-0.63, 0.0, 13.0, 13.1, 13.1], "log10_prefactor": 17.1}, {"step": "CO* → CO(g)", "times": "1/2", "rev-vdW-DF2": [0.93, 0.93, 6.4, 7.9, 9.0], "r²SCAN+rVV10": [1.14, 1.14, 4.1, 6.1, 7.4], "optB88-vdW": [0.86, 0.86, 7.1, 8.5, 9.5], "RPBE": [0.47, 0.47, 11.2, 11.9, 12.4], "log10_prefactor": 16.1}]}]}, "competing_reactions": {"fastest_steps_of_each_reactant_and_ligand": {"Cu(P(CH3)3)(Cp)*": [{"step": "Cu(P(CH3)3)(Cp)* → Cu(P(CH3)3)* + (Cp)*", "values": "as above"}, {"step": "Cu(P(CH3)3)(Cp)* → Cu(Cp)* + P(CH3)3*", "rev-vdW-DF2": [-0.28, 0.41, 7.3, 8.1, 8.7], "r²SCAN+rVV10": [-0.3, 0.43, 7.0, 7.9, 8.4], "optB88-vdW": [-0.25, 0.4, 7.4, 8.2, 8.7], "RPBE": [-0.58, 0.52, 6.2, 7.1, 7.8], "bonds_at_the_saddle": "Cu–P 2.50 Å", "log10_prefactor": 11.7}, {"step": "Cu(P(CH3)3)(Cp)* + H* → Cu(P(CH3)3)* + CpH*", "note": "Its top isn't a converged saddle, but is held where a learned potential's was.", "rev-vdW-DF2": [0.13, 0.69, 6.2, 7.5, 8.4], "r²SCAN+rVV10": [0.29, 0.81, 4.9, 6.4, 7.5], "optB88-vdW": [0.13, 0.73, 5.8, 7.2, 8.1], "RPBE": [-0.1, 0.68, 6.4, 7.6, 8.5], "log10_prefactor": 13.6}, {"step": "Cu(P(CH3)3)(Cp)* → Cu(P(CH3)3)Cp(g)", "rev-vdW-DF2": [1.71, 1.71, -0.7, 2.4, 4.6], "r²SCAN+rVV10": [2.17, 2.17, -5.5, -1.6, 1.2], "optB88-vdW": [1.86, 1.86, -2.2, 1.1, 3.5], "RPBE": [-0.12, 0.0, 13.0, 13.1, 13.1], "log10_prefactor": 17.5}], "HCHO*": [{"step": "HCHO* → HCHO(g)", "rev-vdW-DF2": [0.29, 0.29, 13.0, 13.1, 13.1], "r²SCAN+rVV10": [0.6, 0.6, 10.8, 11.7, 12.4], "optB88-vdW": [0.3, 0.3, 13.0, 13.1, 13.1], "RPBE": [-0.42, 0.0, 13.0, 13.1, 13.1], "log10_prefactor": 15.7}, {"step": "HCHO* → HCO* + H*", "values": "as above"}, {"step": "HCHO* → CH2* + O*", "rev-vdW-DF2": [0.45, 1.27, -0.3, 1.9, 3.5], "r²SCAN+rVV10": [0.2, 1.19, 0.5, 2.6, 4.1], "optB88-vdW": [0.48, 1.29, -0.5, 1.8, 3.4], "RPBE": [0.58, 1.37, -1.4, 1.0, 2.7], "bonds_at_the_saddle": "C–O 2.01 Å", "log10_prefactor": 13.1}], "P(CH3)3*": [{"step": "P(CH3)3* → P(CH3)3(g)", "values": "as above"}, {"step": "P(CH3)3* → P(CH3)2* + CH3*", "rev-vdW-DF2": [0.85, 1.66, -4.4, -1.4, 0.7], "r²SCAN+rVV10": [0.63, 1.66, -4.4, -1.4, 0.8], "optB88-vdW": [0.95, 1.71, -4.9, -1.8, 0.4], "RPBE": [1.01, 1.84, -6.2, -2.9, -0.5], "bonds_at_the_saddle": "C–P 2.58 Å", "log10_prefactor": 13.3}], "(Cp)*": [{"step": "(Cp)* → cyclo[CCHCHCHCH]* + H*", "rev-vdW-DF2": [1.16, 1.86, -5.2, -2.1, 0.2], "r²SCAN+rVV10": [1.08, 1.89, -5.5, -2.3, 0.0], "optB88-vdW": [1.2, 1.93, -5.9, -2.6, -0.3], "RPBE": [1.2, 1.89, -5.5, -2.3, 0.0], "bonds_at_the_saddle": "C–H 1.81 Å", "log10_prefactor": 14.3}, {"step": "(Cp)* → CHCHCHCHCH*", "rev-vdW-DF2": [1.5, 1.93, -7.5, -4.0, -1.6], "r²SCAN+rVV10": [1.31, 1.86, -6.7, -3.4, -1.1], "optB88-vdW": [1.56, 2.01, -8.3, -4.7, -2.2], "RPBE": [1.61, 2.07, -9.0, -5.3, -2.7], "bonds_at_the_saddle": "C–C 2.40 Å", "log10_prefactor": 12.9}]}, "the_precursor_alone": {"about": "One dose and purge of the precursor on the clean face at 400 °C, in rev-vdW-DF2's simulation.", "gases_given_off_less_taken_up_per_nm2": {"Cu(P(CH3)3)Cp(g)": -4.4, "P(CH3)3(g)": 4.4, "CpH(g)": 1.5, "C2H2(g)": 0.018}, "left_on_each_nm2": {"(Cp)*": 1.7, "cyclo[CCHCHCHCH]*": 0.53, "Cu(cyclo[CCHCHCHCH])*": 0.43, "CHCCHCHC*": 0.19, "C2*": 0.088}, "one_of_its_routes": "Cu(P(CH3)3)Cp(g) → Cu(s) + P(CH3)3(g) + (Cp)*", "steps": [{"step": "Cu(P(CH3)3)Cp(g) → Cu(P(CH3)3)(Cp)*", "values": "as above"}, {"step": "Cu(P(CH3)3)(Cp)* → Cu(P(CH3)3)* + (Cp)*", "values": "as above"}, {"step": "Cu(P(CH3)3)* → Cu* + P(CH3)3*", "values": "as above"}, {"step": "P(CH3)3* → P(CH3)3(g)", "values": "as above"}, {"step": "Cu* → Cu(s)", "values": "as above"}]}, "by_thermodynamics": {"about": "Each reactant's most favourable overall reaction by itself or with the film, whatever its rate, among the calculated solids and this network's gases, by rev-vdW-DF2's free energy at 300 °C.", "Cu(P(CH3)3)Cp": {"reaction": "2 Cu(s) + Cu(P(CH3)3)Cp(g) → Cu3P(s) + 9/2 C(s) + 7/2 CH4(g)", "agreement": "The functionals agree on the sign at 300 °C, where they differ by up to 0.92 eV, or 18% of its mean size."}, "HCHO": {"reaction": "HCHO(g) → 1/2 CO2(g) + 1/2 CH4(g)", "agreement": "The functionals agree on the sign at 300 °C, where they differ by up to 0.12 eV, or 10% of its mean size."}}, "decomposition_in_the_gas": {"method": "Single points in Gaussian bases in our DFT code, on PBE0-D3(BJ) structures, for the single steps that a search with the learned potential OrbMol-v2 found likeliest. Saddles have transition-state theory's rates, and bonds that break without one a ceiling, from rejoining at every collision. The rates are for 10 Pa of the vapour in 100 Pa of N2, and are forward ones alone, so less is lost where the products rejoin. Surfaces, chains and routes of several steps aren't counted, and can be far faster. Against 5 measured rates of silanes' and aluminium alkyls' eliminations at high pressure, the rates were off by a mean factor of 18.1 in ωB97M-V, 19.8 in PBE0-D3(BJ) and 86.0 in r²SCAN-D4. As free-energy barriers, in ωB97M-V, 8 differences between them of over 0.2 eV (0.68 on average) were 29% off, and 100% had the right sign. So ωB97M-V missed our pass mark (tenfold, with differences under 50% off and 85% right in sign). No transition metal's rate was checked, nor the slowing at low pressure. These rates aren't in the simulation.", "Cu(P(CH3)3)Cp": {"fastest_at_400_°C": "Cu(P(CH3)3)Cp → CuCp + P(CH3)3", "doubts": ["Some of these results are doubtful; see the notes after them."], "log10 of a ceiling on the calculated channels' forward rate per second at 200, 300 and 400 °C": {"ωB97M-V": [-5.2, -1.2, 1.6], "PBE0-D3(BJ)": [-7.0, -2.7, 0.3], "r²SCAN-D4": [-10.7, -5.7, -2.3], "ωB97M(2)": [-9.4, -4.7, -1.4], "CCSD(T)": [-8.1, -3.6, -0.4]}, "notes_on_the_results": {"doubts": ["ωB97M-V's energy of Cu(P(CH3)3)Cp → CuCp + P(CH3)3 is 26 kJ/mol below CCSD(T)'s 240 (both electronic), so the main value is unsure."]}}, "HCHO": {"fastest_at_400_°C": "HCHO → CO + H2", "log10 of the calculated channels' forward rate per second at 200, 300 and 400 °C": {"ωB97M-V": [-27.2, -20.6, -16.0], "PBE0-D3(BJ)": [-26.6, -20.1, -15.5], "r²SCAN-D4": [-25.1, -18.9, -14.5], "ωB97M(2)": [-28.1, -21.3, -16.5], "CCSD(T)": [-27.1, -20.5, -15.9]}}}}, "simulated_growth": {"about": "Simulated every 25 °C. Growth is the metal's atoms a nm² in the last cycle, and counts from 0.15. It's unlimited, as in chemical vapour deposition, if it's over 30 or if a dose of the precursor by itself still deposits over a quarter as much after 200 to 1,900 s of it, on the shared steps, which lack any traps or routes that this cycle's add. That deposit may then still be changing, by tenfold or more. What one reactant deposits otherwise is named at about that share, and etching is a net loss of the metal. Such rates assume an endless supply of gas. Self-limited growth needn't be saturated, since the cycle may clear the residues that stop a reactant by itself. A window is where growth is self-limited, the metal's share of the deposit is within 9 at.% of the film's, the precursor doesn't go on depositing with its residues, and no foreign solid is named. One is named only if it's favoured at the end of every dose (in unlimited growth, of the precursor's), among the elements and the incomplete set of compounds, nearly all binary, that were calculated. The face also has to hold over one atom a nm² of each of its foreign elements, even if only in whole ligands, so a solid may be favoured within a window too. Of several, the one that gains most for each of its atoms is named, though another may be more stable. All four functionals put every checked deposition from a halide, a carbonyl or RuO4 too far uphill, by about half of its enthalpy's mean size, so a lack of growth, or etching, may be false even where they agree.", "doubt": "As the precursor lands, a ligand already lets go of much of its hold on the metal, so its binding includes that, and its first barriers aren't those of the whole molecule. Whether a search finds such a form is partly chance, and can make similar precursors' binding differ by over 2 eV. The precursor's carbon has no sink in the model's main runs, so any that stays shuts the face, and limits the growth by assumption. A lack of deposition by the precursor alone, or a window's upper end, is therefore no sign that it's stable. In the other limit, if its carbon can also become graphite with no barrier, which may be too easy, the precursor alone first goes on depositing at 400 °C in rev-vdW-DF2. Only bare C atoms and chains become graphite, so any other fragments can jam the face, and delay that by over 100 K.", "rev-vdW-DF2": {"outcomes": {"50 to 150 °C": "no growth of Cu", "175 to 400 °C": "no growth of Cu, with solid C favoured", "425 to 650 °C": "self-limited growth"}, "°C": [100, 150, 200, 250, 300, 350, 400], "Cu in a cycle": [0, 0, 0, 0, 0.01, 0.027, 0.097], "Cu from the precursor alone, with no sink for its carbon": [0, 0, 0, 0, 0.016, 0.029, 0.028], "Cu from the precursor alone, if its residues can form solids, and its carbon graphite, with no barrier": [0, 0, 0, 0, 0.016, 0.028, 0.22], "still_changing_in_the_last_cycle": "350 to 400 °C", "earlier_cycles_that_did_grow_where_the_last_doesn't,_if_ten_or_more": {"375 °C": 34, "400 °C": 54}, "C left in broken ligands by its first dose": [0, 0, 0, 0.043, 0.81, 3.0, 6.0], "at_400_°C_where_the_cycles_give_no_growth": {"left_on_each_nm2": {"C2*": 3.1, "Cu(cyclo[CCHCHCHCH])*": 0.8, "CHCCHCHC*": 0.74, "cyclo[CCHCHCHCH]*": 0.27}, "most_limiting_step": "HCHO* → HCO* + H*, in the dose and purge of HCHO. Its barrier on the bare face is 0.75 eV. Made ten times faster both ways, it raises the growth a few cycles later from 0.093 to 4.4, the most of 9 tried that pile up no residue. Over the last 20 of 200 more cycles the mean growth is 4.4 with that haste, and 0.065 without."}}, "r²SCAN+rVV10": {"outcomes": {"50 to 125 °C": "no growth of Cu", "150 to 300 °C": "no growth of Cu, with solid C favoured", "325 to 650 °C": "self-limited growth"}, "°C": [100, 150, 200, 250, 300, 350, 400], "Cu in a cycle": [0, 0, 0, 0.011, 0.053, 3.7, 4.8], "Cu from the precursor alone, with no sink for its carbon": [0, 0, 0, 0, 0.015, 0.024, 0.027], "Cu from the precursor alone, if its residues can form solids, and its carbon graphite, with no barrier": [0, 0, 0, 0, 0.016, 0.02, 0.65], "C left in broken ligands by its first dose": [0, 0, 0, 0.035, 0.71, 2.8, 5.6], "at_300_°C_where_the_cycles_give_no_growth": {"left_on_each_nm2": {"Cu(cyclo[CCHCHCHCH])*": 2.0, "(Cp)*": 1.4, "cyclo[CCHCHCHCH]*": 0.17, "CHCCHCHC*": 0.14}, "most_limiting_step": "HCHO* → HCO* + H*, in the dose and purge of HCHO. Its barrier on the bare face is 0.76 eV. Made ten times faster both ways, it raises the growth a few cycles later from 0.052 to 3.3, the most of 8 tried that pile up no residue. Over the last 20 of 200 more cycles the mean growth is 3.3 with that haste, and 0.044 without."}}, "optB88-vdW": {"outcomes": {"50 to 175 °C": "no growth of Cu", "200 to 425 °C": "no growth of Cu, with solid C favoured", "450 to 550 °C": "self-limited growth", "575 to 650 °C": "self-limited growth, with solid C favoured"}, "°C": [100, 150, 200, 250, 300, 350, 400], "Cu in a cycle": [0, 0, 0, 0, 0.0056, 0.015, 0.053], "Cu from the precursor alone, with no sink for its carbon": [0, 0, 0, 0, 0.0084, 0.028, 0.026], "Cu from the precursor alone, if its residues can form solids, and its carbon graphite, with no barrier": [0, 0, 0, 0, 0.0084, 0.024, 0.15], "still_changing_in_the_last_cycle": "375 to 425 °C", "earlier_cycles_that_did_grow_where_the_last_doesn't,_if_ten_or_more": {"375 °C": 10, "400 °C": 24}, "C left in broken ligands by its first dose": [0, 0, 0, 0.014, 0.3, 2.2, 5.8], "at_400_°C_where_the_cycles_give_no_growth": {"left_on_each_nm2": {"C2*": 4.9, "Cu(cyclo[CCHCHCHCH])*": 0.68, "CHCCHCHC*": 0.32, "cyclo[CCHCHCHCH]*": 0.26}, "most_limiting_step": "HCHO* → HCO* + H*, in the dose and purge of HCHO. Its barrier on the bare face is 0.81 eV. Made ten times faster both ways, it raises the growth a few cycles later from 0.05 to 0.27, the most of 11 tried that pile up no residue. Over the last 20 of 200 more cycles the mean growth is 0.88 with that haste, and 0.02 without."}}, "RPBE": {"outcomes": {"50 to 475 °C": "no growth of Cu", "500 to 600 °C": "no growth of Cu, with solid C favoured", "625 to 650 °C": "no growth of Cu"}, "°C": [100, 150, 200, 250, 300, 350, 400], "Cu in a cycle": [0, 0, 0, 0, 0, 0, 0], "Cu from the precursor alone, with no sink for its carbon": [0, 0, 0, 0, 0, 0, 0], "Cu from the precursor alone, if its residues can form solids, and its carbon graphite, with no barrier": [0, 0, 0, 0, 0, 0, 0], "C left in broken ligands by its first dose": [0, 0, 0, 0, 0, 0, 0], "at_400_°C_where_the_cycles_give_no_growth": {"left_on_each_nm2": {"C2*": 0.052}, "most_limiting_step": "(Cp)* + H* → CpH*, in the dose and purge of HCHO. Its barrier on the bare face is 1.02 eV. Made ten times faster both ways, it raises the growth a few cycles later from 0.0016 to 0.0039, the most of 10 tried that pile up no residue. Over the last 20 of 200 more cycles the mean growth is 0.0028 with that haste, and 0.0014 without."}}, "rev-vdW-DF2, if every adsorbate crowds every other": {"50 to 200 °C": "no growth of Cu", "225 to 400 °C": "no growth of Cu, with solid C favoured", "425 to 625 °C": "self-limited growth", "650 °C": "self-limited growth, with solid C favoured"}}, "one_simulated_cycle": {"about": "Cycle 100 of rev-vdW-DF2's simulation at 425 °C, on each nm². Only the largest amounts are given.", "doses": [{"dose": "Cu(P(CH3)3)Cp", "gases_given_off_less_taken_up": {"Cu(P(CH3)3)Cp(g)": -5.0, "P(CH3)3(g)": 5.0, "CpH(g)": 2.2, "C2H2(g)": 0.085}, "left_after_its_purge": {"(Cp)*": 1.4, "cyclo[CCHCHCHCH]*": 0.54, "Cu(cyclo[CCHCHCHCH])*": 0.46, "C2*": 0.36, "CHCCHCHC*": 0.26}}, {"dose": "HCHO", "gases_given_off_less_taken_up": {"HCHO(g)": -11, "CO(g)": 11, "H2(g)": 8.8, "CpH(g)": 2.6, "C2H2(g)": 0.44}, "left_after_its_purge": {}}]}, "simulated_window_up_to_400_°C": {"rev-vdW-DF2": "none", "r²SCAN+rVV10": "325 to 400 °C", "optB88-vdW": "none", "RPBE": "none", "agreement": "The functionals disagree on whether there is one.", "rev-vdW-DF2, if every adsorbate crowds every other": "none", "what the precursor's own deposition leaves of each window if its carbon can also become graphite with no barrier": {"r²SCAN+rVV10": "325 to 400 °C"}, "solids_within_a_cycle": "At 425 °C rev-vdW-DF2 favours solid C after Cu(P(CH3)3)Cp, by 1.59 eV an atom. The model keeps such atoms on top, for another dose to remove, so a real film may be less pure, or that solid."}}